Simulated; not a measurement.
{"formula": "Fr3Ce(PO4)2", "space_group": "P-3m1", "property": "magnetic ordering temperature, exchange couplings and magnons", "method": {"name": "r²SCAN+U (U = 1 eV on Ce) fit to collinear orders' energies, with a classical Monte Carlo", "program": "The DFT code and UppASD 6.0.2", "known_error": "Our tests had too few crystals with such spins to give its error."}, "notes": ["These values belong to the calculated collinear order, which may well not be the real one, and another order would have others.", "The couplings are from the energies of collinear orders, with the relaxed crystal held. 6 runs were made, in cells of up to 28 atoms. The k-meshes have 18 to 36 points.", "The remaining notes are on the crystal's structure and ground state.", "Nearly all the compounds of Fr from which the hull is built are copies of like elements' compounds, so a missing competing phase is likelier than usual.", "In our tests on UO₂, CeO₂ and CeF₃, the gap in r²SCAN+U was about 1 to 3 eV too narrow (against the measured gaps in Chen and Kaltsoyannis, J. Phys. Chem. C 126, 11426, 2022; Lukens et al., Chemical Science, 2023; and Itoh et al., Journal of Luminescence, 2009).", "r²SCAN+U can choose the wrong magnetic order, or give one to a crystal that really has none."], "caution": "Some of these results are doubtful; see the notes after them.", "values": {"curie_temperature_K": null}, "structure": {"cell": {"a": 5.982, "c": 8.738}, "sites": [["Fr", "1a", 0, 0, 0], ["Fr", "2d", "1/3", "2/3", 0.2324], ["Ce", "1b", 0, 0, 0.5], ["P", "2d", "1/3", "2/3", 0.7119], ["O", "2d", "1/3", "2/3", 0.8864], ["O", "6i", 0.192, 0.808, 0.6513]], "relaxed_in": "r²SCAN+U (U = 1 eV on Ce)", "starting_structure": "a guess, made by putting other elements into another crystal's structure, with its cell estimated from like compounds, by learned potentials and a fit to DFT's volumes"}, "ground_state": {"method": "r²SCAN+U", "program": "dft", "energy_above_hull_meV_per_atom": 0, "magnetic_order": "ferromagnetic", "kind_of_order_is_decided_in_this_method": false}, "notes_on_the_results": {"notes": ["Because of the f moments of Ce, none of the figures below is given as a value.", "They are fitted to E = −Σ J e·e over pairs of unit vectors, so a positive J favours parallel spins. There are 2 couplings, out to 8.7 Å, which take in those of longer bonds. The fit misses the energies by 0.00 meV per spin, where those energies span 0.02 meV per spin. The spins are Ce 1.0 μB, by the orders' net moments. Spin–orbit coupling is left out, and the functional describes the f moments of Ce badly, so what follows may be far from the truth.", "No coupling reaches 0.01 meV, so its spins are as good as free, and there are no values.", "The remaining notes are on the crystal's structure and ground state.", "The magnetic order is undecided, since the lowest states are too close to rank with confidence."]}, "run_times": {"this_property": ["r²SCAN+U single point, 6 runs (28 atoms, spin-polarised): from 10 s (36 k-points) to 51 s (18 k-points) on 16 vCPUs, summing to 3.2 min."]}}